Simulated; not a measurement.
{"formula": "Ag2Hg7P8Br6", "space_group": "C2/m", "property": "elastic stiffness", "method": {"name": "r²SCAN, from the stresses under strains of about 1% with the atoms relaxed, at 0 K", "program": "dft", "known_error": "In our tests of r²SCAN on semiconductors and insulators without moments, the bulk modulus was typically 6% from the measured one (167 crystals), and the shear modulus 4%, mostly too high (57)."}, "notes": ["The constants are the independent ones, in Voigt's notation, with x along a and y in the plane of a and b.", "The first three moduli are a polycrystal's, as Hill's means of Reuss's and Voigt's bounds, and they give the sound speeds and the Debye temperature. The hydrostatic bulk modulus is a single crystal's, in the limit of zero pressure. The minimum conductivity is Cahill's estimate of what vibrations alone would carry in the same solid fully disordered, at high temperature, and isn't the crystal's.", "An elastically stable crystal can still have unstable vibrations.", "The values leave out spin–orbit coupling.", "The remaining notes are on the crystal's structure and ground state.", "r²SCAN puts Cu's and Ag's filled d levels too high, so such a compound's gap is typically 0.6 to 1.1 eV too narrow, and can close."], "structure": {"cell": {"a": 12.947, "b": 11.004, "c": 8.174, "beta": 101.17}, "sites": [["Ag", "4e", 0.25, 0.25, 0], ["Hg", "2c", 0, 0, 0.5], ["Hg", "4i", 0.2724, 0, 0.3701], ["Hg", "8j", 0.0511, 0.3186, 0.2637], ["P", "4i", 0.0862, 0, 0.2463], ["P", "4i", 0.4367, 0, 0.568], ["P", "8j", 0.0808, 0.1569, 0.0764], ["Br", "4i", 0.3549, 0, 0.0423], ["Br", "8j", 0.1575, 0.2057, 0.6481]], "relaxed_in": "r²SCAN", "starting_structure": "a measured one from the Crystallography Open Database"}, "values": {"bulk_modulus_GPa": 51.7, "shear_modulus_GPa": 16.6, "young_modulus_GPa": 45.1, "poisson_ratio": 0.35, "elastically_stable": true, "elastic_constants_GPa": {"C11": 73.5, "C12": 29.1, "C13": 43.0, "C22": 86.6, "C23": 49.6, "C33": 70.0, "C44": 25.8, "C55": 23.4, "C66": 8.1, "C15": 7.4, "C25": 1.0, "C35": 6.4, "C46": 0.8}, "density_g_per_cm3": 6.82, "hydrostatic_bulk_modulus_GPa": 50.8, "bulk_modulus_bounds_GPa": [50.8, 52.6], "shear_modulus_bounds_GPa": [14.6, 18.7], "universal_anisotropy_index": 1.4, "bulk_over_shear_modulus": 3.11, "young_moduli_along_x_y_z_GPa": [46.5, 50.9, 30.3], "linear_compressibilities_along_x_y_z_per_TPa": [8.68, 5.59, 5.4], "longitudinal_sound_speed_km_per_s": 3.29, "transverse_sound_speed_km_per_s": 1.56, "mean_sound_speed_km_per_s": 1.76, "debye_temperature_K": 179, "minimum_lattice_thermal_conductivity_W_per_m_K": 0.42}, "ground_state": {"method": "r²SCAN", "program": "dft", "energy_above_hull_meV_per_atom": 0, "magnetic_order": "none"}, "run_times": {"this_property": ["r²SCAN relaxation in a fixed cell for the elastic constants, 9 runs (23 atoms, 36 k-points): from 20 s (3 steps) to 37 s (5 steps) on 16 vCPUs (AMD EPYC), summing to 4.1 min."]}}